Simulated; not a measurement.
{"formula": "CaMg(CO3)2", "space_group": "R-3", "property": "point defect", "of": {"defect": "interstitial Ca"}, "method": {"name": "HSE06 supercell at one k-point, with the atoms held where r²SCAN left them after a search in PBEsol, and corrected for its size", "program": "VASP 6.6.1, with our DFT code for the band gap and the permittivities, and pydefect 0.10.1 for the correction", "known_error": "This sort of defect wasn't checked systematically, but donors' levels deeper than 0.1 eV were 0.3 eV from measured ones on average, and anion vacancies' 0.5 eV."}, "notes": ["Charges from +2 to 0 were calculated, in a supercell of 80 atoms whose images lie 9.6 Å apart. There, at one mean-value k-point, away from Γ, VASP relaxed seven defect structures with PBEsol, and then, with r²SCAN, the best at each charge that the defect held. A relaxation stops, often at its first step in the second functional, once it is predicted to gain under 4 meV more in the first or 8 meV in the second, and that gain is counted. One that runs out of steps may have up to 50 meV left. The size correction (after Kumagai and Oba) uses a static permittivity of 6.4 to 8.0 by axis.", "Only its likeliest places were calculated, so a lower one may have been missed. Only the nearest neighbours are listed, so longer bonds may be left out.", "The remaining notes are on the crystal's structure and ground state.", "The gap in r²SCAN is typically 20 to 30% too narrow, by our tests."], "caution": "Some of these results are doubtful; see the notes after them.", "structure": {"cell": {"a": 4.81, "c": 15.937}, "sites": [["Ca", "3a", 0, 0, 0], ["Mg", "3b", 0, 0, 0.5], ["C", "6c", 0, 0, 0.2427], ["O", "18f", 0.0342, 0.2826, 0.2437]], "relaxed_in": "r²SCAN", "starting_structure": "a measured one from the Crystallography Open Database"}, "values": {"host_band_gap_eV": 7.21, "stable_charges": [2, 1, 0], "further_charges_may_be_stable": true, "transition_levels": [{"charges": "+2/+1", "above_valence_band_eV": 4.17, "below_conduction_band_eV": 3.04}, {"charges": "+1/0", "above_valence_band_eV": 4.79, "below_conduction_band_eV": 2.42}]}, "ground_state": {"method": "r²SCAN", "program": "our DFT code", "energy_above_hull_meV_per_atom": 0, "magnetic_order": "none"}, "notes_on_the_results": {"notes": ["VASP then ran HSE06 on three of the defect's structures and on the perfect cell, with the atoms held. Those are the states that were stable in r²SCAN or might become so, and the hybrid hasn't tested any other charge. The valence-band top is the perfect cell's highest level, moved by r²SCAN's step from its k-point to the true top, and the gap of 7.2 eV is HSE06's by our DFT code.", "As the Fermi level rises through the gap, the defect's charge goes from +2 to +1, then 0. (+2/+1) lies 4.17 eV above the valence-band top and 3.04 eV below the conduction-band bottom. (+1/0) lies 4.79 eV above the valence-band top and 2.42 eV below the conduction-band bottom. No negative state was found to be stable in the gap.", "Counting from the valence-band top, the study from r²SCAN's energies, in the same gap, has (+2/+1) at 4.00 eV; (+1/0) at 4.64 eV.", "At a charge of +2, it has 7 O at 2.21 to 2.44 Å and 2 C at 2.33 to 2.61 Å, and one O atom has moved 0.9 Å away from it. At a charge of +1, with one unpaired electron and 61% of the atoms' spin on one C, it has 6 O at 2.21 to 2.27 Å and 1 C at 2.25 Å. At a charge of 0, it has 6 O at 2.18 to 2.26 Å and 1 C at 2.32 Å, and one C atom has moved 0.8 Å away from it.", "No run was made at a negative charge, since the search stops where PBEsol shows no level of the defect's own for more electrons, so such a state isn't ruled out.", "HSE06 often makes so wide a gap too narrow, by a few tenths of an eV or, in the widest, by over 2 eV, so levels may lie further from one edge or both than is given, and one just inside the true gap may be missed."]}, "run_times": {"this_property": ["Our DFT code, r²SCAN single point (10 atoms, 98 k-points): 5 s on 4 vCPUs (AMD EPYC).", "Our DFT code, HSE06 single point with band energies (10 atoms, 4×4×4 k-mesh, bands at 3 k-points): 19 s on 16 vCPUs (AMD EPYC).", "Our DFT code, r²SCAN single point with band energies (10 atoms, 196 k-points, bands at 4 k-points): 6 s on 4 vCPUs (AMD EPYC).", "Our DFT code, r²SCAN DFPT Γ-point phonons, permittivity and Born charges with their ground state (10 atoms, 98 k-points, further k-points of its own for the field's response): 12 s on 16 vCPUs (AMD EPYC).", "pydefect, finite-size charge corrections, 9 runs: 2 to 3 s each on 4 vCPUs, summing to 20 s.", "Its runs, timed or not, include those on the perfect crystal, and the semilocal search for the defect's structures."]}}